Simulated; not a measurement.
{"formula": "AgRh(SO4)2", "space_group": "C2/m", "property": "Seebeck coefficient against doping and temperature", "of": {"carriers": "holes"}, "method": {"name": "Boltzmann equation at a constant relaxation time, on r²SCAN's bands with spin–orbit coupling", "program": "The DFT code and BoltzTraP2 26.3.1", "known_error": "In our only tests with gaps over 1 eV in r²SCAN, on three oxides and TiCoSb, whose gaps reach 2.2 eV, it fell short of all 14 measured coefficients, typically by a third."}, "notes": ["BoltzTraP2 interpolated the bands from 371 k-points that symmetry leaves distinct, and misses further points near the edges by about 1 meV.", "Each mass is that of one parabolic band with as many holes and the same conductivity or Seebeck coefficient.", "While one sign of carrier conducts, the coefficient depends on how the relaxation time changes with energy, and not on its length. The second set of values has scattering in proportion to the density of states, which in doped crystals missed measurements by more, nearly always falling short, and sometimes had the wrong sign.", "The highest power factor is sought among the dopings of 10¹⁷ to 10²¹ per cm³ that give the coefficient the carriers' own sign, and leave the Fermi level within 0.5 eV of the gap.", "Doping only moves the Fermi level in the static crystal's bands, which is crude at 10²¹ per cm³. Phonon drag and polarons are left out, and whether the crystal can be so doped or so heated isn't calculated.", "The remaining notes are on the crystal's structure and ground state.", "r²SCAN puts Cu's and Ag's filled d levels too high, so such a compound's gap is typically 0.8 to 1.5 eV too narrow, and can close."], "caution": "Some of these results are doubtful; see the notes after them.", "values": {"net_doping_per_cm3": [1e+18, 1e+19, 1e+20, 1e+21], "seebeck_coefficient_microvolt_per_K": {"300 K": [690, 492, 295, 109], "600 K": [752, 554, 355, 158], "900 K": [774, 584, 386, 187]}, "seebeck_coefficient_with_scattering_by_density_of_states_microvolt_per_K": {"300 K": [657, 459, 267, 98], "600 K": [729, 531, 333, 137], "900 K": [751, 560, 361, 160]}, "seebeck_coefficient_by_axis_microvolt_per_K": {"best conducting": {"300 K": [694, 496, 299, 111], "600 K": [754, 555, 357, 159], "900 K": [770, 584, 386, 186]}, "second": {"300 K": [689, 491, 294, 108], "600 K": [749, 551, 352, 154], "900 K": [777, 580, 381, 181]}, "third": {"300 K": [630, 432, 235, 62], "600 K": [757, 559, 365, 216], "900 K": [843, 674, 478, 301]}}, "conductivity_over_relaxation_time_1e18_per_ohm_m_s": {"300 K": [0.011, 0.11, 1.1, 10], "600 K": [0.0099, 0.099, 0.99, 9.2], "900 K": [0.0082, 0.081, 0.81, 7.4]}, "conductivity_over_relaxation_time_by_axis_1e18_per_ohm_m_s": {"best conducting": {"300 K": [0.019, 0.19, 1.9, 18], "600 K": [0.017, 0.17, 1.7, 16], "900 K": [0.014, 0.14, 1.4, 13]}, "second": {"300 K": [0.014, 0.14, 1.4, 13], "600 K": [0.012, 0.12, 1.2, 11], "900 K": [0.0096, 0.096, 0.95, 8.7]}, "third": {"300 K": [0.00084, 0.0083, 0.077, 0.41], "600 K": [0.00053, 0.0053, 0.051, 0.43], "900 K": [0.00056, 0.0055, 0.055, 0.55]}}, "undoped_seebeck_coefficient_microvolt_per_K": {"900 K": -155}, "undoped_seebeck_coefficient_with_scattering_by_density_of_states_microvolt_per_K": {"900 K": -49}, "undoped_seebeck_coefficient_by_axis_microvolt_per_K": {"best conducting": {"900 K": -366}, "second": {"900 K": 859}, "third": {"900 K": -623}}, "undoped_conductivity_over_relaxation_time_1e18_per_ohm_m_s": {"900 K": 0.001}, "undoped_conductivity_over_relaxation_time_by_axis_1e18_per_ohm_m_s": {"best conducting": {"900 K": 0.0024}, "second": {"900 K": 0.00057}, "third": {"900 K": 0.00016}}, "undoped_carriers_of_each_sign_per_cm3": {"900 K": 5.5e+16}, "fermi_level_below_the_valence_band_top_eV": {"300 K": [-0.15, -0.09, -0.02, 0.06], "600 K": [-0.34, -0.22, -0.1, 0.04], "900 K": [-0.56, -0.38, -0.2, -0.01]}, "conductivity_mass_in_electron_masses": {"300 K": [2.5, 2.5, 2.5, 2.7], "600 K": [2.8, 2.8, 2.9, 3.0], "900 K": [3.5, 3.5, 3.5, 3.8]}, "seebeck_mass_in_electron_masses": {"300 K": [4.6, 4.6, 4.6, 4.0], "600 K": [3.7, 3.7, 3.7, 3.3], "900 K": [3.1, 3.1, 3.1, 2.9]}, "highest_power_factor_over_relaxation_time_1e10_W_per_m_K2_s": {"300 K": 14, "600 K": 24, "900 K": 26}, "doping_at_that_power_factor_per_cm3": {"300 K": 5e+20, "600 K": 8e+20, "900 K": 1e+21}, "seebeck_coefficient_at_that_power_factor_microvolt_per_K": {"300 K": 165, "600 K": 181, "900 K": 190}, "gap_of_these_bands_eV": 1.58}, "structure": {"cell": {"a": 7.941, "b": 5.17, "c": 7.276, "beta": 93.01}, "sites": [["Ag", "2a", 0, 0, 0], ["Rh", "2c", 0, 0, 0.5], ["S", "4i", 0.3664, 0, 0.7134], ["O", "4i", 0.2534, 0, 0.5452], ["O", "4i", 0.2878, 0, 0.8874], ["O", "8j", 0.0211, 0.2646, 0.2943]], "relaxed_in": "r²SCAN", "starting_structure": "a calculated one from the Materials Project"}, "ground_state": {"method": "r²SCAN", "program": "dft", "energy_above_hull_meV_per_atom": 0, "magnetic_order": "none"}, "notes_on_the_results": {"notes": ["The bands have a gap of 1.58 eV, against a gap of 1.60 eV without spin–orbit coupling.", "Within 0.3 eV of their top, the valence bands have maxima at a point near k = (0, 0.52, 0) (2 valleys) and at the zone-boundary point k = (1, 0, 0) (one valley, 0.22 eV lower). Here k is in the reciprocal axes of the conventional cell. Valleys with a barrier of under 15 meV between them count as one.", "The undoped values hang on the gap, and the coefficient above all on the assumption that electrons and holes have the same relaxation time. At 900 K they hold only for a perfect crystal, since a real one's defects can outnumber so few carriers. At 300 and 600 K the gap is too wide for the sums to give them.", "The values without an axis are for grains of all orientations side by side. In so low a symmetry the axes are the conductivity's principal ones, which are found anew at each doping and temperature. It can conduct under 5% as well along the third as it does at best, so the coefficient there is of little use."]}, "run_times": {"this_property": ["r²SCAN+SOC single point with band energies, 3 runs (12 atoms, 64 k-points): from 6 s (bands at 24 k-points) to 34 s (bands at 297 k-points) on 16 vCPUs (AMD EPYC), summing to 56 s.", "BoltzTraP2, band interpolation and Boltzmann transport (12 atoms, 8 bands, 371 irreducible k-points): 7 s on 4 vCPUs (Intel Xeon).", "BoltzTraP2, band interpolation and search for valleys (12 atoms, 8 bands, 371 irreducible k-points): 4 s on 4 vCPUs (Intel Xeon).", "Together these used 16 vCPU-minutes."]}}